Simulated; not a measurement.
{"material": "Pm-3m Ni₃Si(111) on P-3m1 PtSe₂(0001)", "family": "joints between two conductors", "design": {"substrate": "PtSe2", "film": "Ni3Si", "fit": 1}, "method": "One abrupt interface between two stoichiometric slabs in vacuum, at 0 K, with the film strained to the substrate. Indices are on the axes of each space group's standard setting. Each crystal was relaxed beforehand in r²SCAN+rVV10 in VASP. The learned potential PET-MAD ranked its faces and endings, and with D3 chose the arrangement, and but for magnetic metals and some other magnets set the film's thinning and inner displacements and each slab's far face, which DFT holds as they are. r²SCAN+rVV10 in our DFT code (PAW, 480 eV, dipole correction) relaxed up to 6 Å on each side of the interface, and the same atoms of each slab alone, for up to three pairs of endings. The values are those of the pair with the highest work of separation less the cost of its two cuts, which is the potential's less what the bare slabs gain in DFT.", "check_against_measurements": {"summary": "The works were compared with published values for 30 pairs. The 6 pairs of solid elements, whose values rest on estimated surface energies, were 0.27 J/m² off (root mean square), but the 24 of a metal on a carbide, nitride or boride, mostly measured as liquid drops and then raised by 28% (the median by which the solid metals' calculated surface energies exceed their liquids' measured surface tensions), were 1.3 J/m² too high on average, and their differences hardly beat predicting none (1.15 against 1.26 J/m²). The work functions of 41 faces, nearly all of elements, were 0.31 eV off, and 0.11 eV too low on average. Works between other compounds, and the distance, are unchecked. About a fifth of the library was added after this comparison: most of its magnets, ordered alloys and semimetals, every crystal of over 24 atoms, and those with Pr, Nd or a noble gas.", "properties": {"work of separation": {"bar": "missed, with an error in a change of 1.18 J/m², against a bar of 0.45 and 1.44 for predicting no change", "least_change_taken_as_resolved": "1.45 J/m²"}, "contact potential": {"bar": "missed, with an error in a change of 0.41 eV, against a bar of 0.30 and 0.82 for predicting no change", "least_change_taken_as_resolved": "0.45 eV"}}}, "warnings": ["Nothing tests how far the two crystals would react in time, or whether this interface could be grown. Other faces, endings or oxygen contents can give very different values."], "caution": "Some of these results are doubtful; see the notes after them.", "substrate": {"formula": "PtSe2", "space_group": "P-3m1", "lattice_lengths_A": [3.73, 3.73, 5.346], "face": "(0001)", "cells_in_the_ending": 1, "outer_planes_before_relaxing": "Se, Pt at 1.3 Å, Se at 2.6 Å", "on_the_relaxed_bare_face": "each element's outermost atom lies at a depth of 0.0 Å for Se and 1.3 Å for Pt", "bare_work_function_eV": 4.95}, "film": {"formula": "Ni3Si", "space_group": "Pm-3m", "lattice_lengths_A": [3.458, 3.458, 3.458], "face": "(111)", "cells_in_the_ending": 1, "outer_planes_before_relaxing": "Ni₃Si, Ni₃Si at 2.0 Å", "on_the_relaxed_bare_face": "each element's outermost atom lies at a depth of 0.0 Å for Si and 0.0 Å for Ni", "note": "The lattice lengths are the unstrained crystal's, and the bare levels the strained film's.", "bare_work_function_eV": 5.13}, "fit": "4 cells of Ni₃Si(111) on 7 of PtSe₂(0001), with [01-1] along [5-4-10], in 84.4 Å² and 159 atoms; the film is strained by +0.9% and +0.9% in the plane and −0.4% along its normal", "values": {"work_of_separation_J_per_m2": 1.44, "shortest_distance_across_A": 2.34, "contact_potential_eV": 0.19}, "standard_errors": {"contact_potential_eV": 0.17}, "definitions": {"work_of_separation_J_per_m2": "The energy to part the interface into two relaxed slabs, with the film still strained.", "shortest_distance_across_A": "The shortest distance between an atom of the substrate and one of the film.", "contact_potential_eV": "The film's work function less the substrate's, on the bare faces that join.", "standard_errors": "Rough allowances for tied endings, a field in a slab, charge in r²SCAN's bands or a semimetal's gap on the k-mesh. They aren't statistical, and leave out the method's own error."}, "search": ["the learned potential PET-MAD, with D3's dispersion, relaxed 32 placings, and has a work of separation of 1.54 J/m² for this one", "PtSe₂ ends, before relaxing and in one cell of its face, in Se, Pt at 1.3 Å, Se at 2.6 Å", "Ni₃Si ends, before relaxing and in one cell of its face, in Ni₃Si, Ni₃Si at 2.0 Å"], "other_endings": [], "bonding": "shortest distance across 2.34 Å (Ni–Se, the film's atom first); contacts within 1.17 times their covalent radii and 0.7 Å of both atoms' shortest: Ni–Se 14.2 per nm² at 2.34–2.84 Å, Si–Se 1.2 per nm² at 2.53 Å", "structure": {"cell_A": [[-1.865, 9.692, 0.0], [-7.461, -6.461, 0.0], [0.0, 0.0, 38.4]], "symbols": "Se Pt Se Se Pt Se Se Pt Se Se Pt Se Se Pt Se Se Pt Se Se Pt Se Se Pt Se Se Pt Se Se Pt Se Se Pt Se Se Pt Se Se Pt Se Se Pt Se Se Pt Se Se Pt Se Se Pt Se Se Pt Se Se Pt Se Se Pt Se Se Pt Se Ni Ni Ni Si Ni Ni Ni Si Ni Ni Ni Si Ni Ni Ni Si Ni Ni Ni Si Ni Ni Ni Si Ni Ni Ni Si Ni Ni Ni Si Ni Ni Ni Si Ni Ni Ni Si Ni Ni Ni Si Ni Ni Ni Si Ni Ni Ni Si Ni Ni Ni Si Ni Ni Ni Si Ni Ni Ni Si Ni Ni Ni Si Ni Ni Ni Si Ni Ni Ni Si Ni Ni Ni Si Ni Ni Ni Si Ni Ni Ni Si Ni Ni Ni Si Ni Ni Ni Si", "substrate_atoms": 63, "positions_from_the_learned_potential_A": [[-3.72, -2.15, 6.58], [-5.59, -3.23, 7.89], [-5.59, -1.08, 9.17], [-3.73, -2.15, 11.87], [-5.6, -3.23, 13.17], [-5.6, -1.08, 14.48], [-3.76, -2.19, 17.13], [-5.6, -3.24, 18.5], [-5.49, -0.96, 19.81], [-5.59, 1.08, 6.58], [-7.46, -0.0, 7.89], [-7.46, 2.15, 9.17], [-5.6, 1.08, 11.87], [-7.46, -0.0, 13.17], [-7.46, 2.15, 14.48], [-5.61, 1.02, 17.05], [-7.46, -0.02, 18.4], [-7.47, 2.08, 19.73], [-1.86, 1.08, 6.58], [-3.72, -0.0, 7.89], [-3.73, 2.15, 9.17], [-1.87, 1.08, 11.87], [-3.73, -0.0, 13.17], [-3.73, 2.15, 14.48], [-1.81, 1.08, 17.05], [-3.69, -0.01, 18.35], [-3.73, 2.15, 19.54], [-3.72, 4.31, 6.58], [-5.59, 3.23, 7.89], [-5.59, 5.38, 9.17], [-3.73, 4.31, 11.87], [-5.6, 3.23, 13.17], [-5.6, 5.38, 14.48], [-3.76, 4.34, 17.05], [-5.61, 3.19, 18.34], [-5.55, 5.22, 19.79], [-7.46, 4.31, 6.58], [-9.32, 3.23, 7.89], [-7.46, -4.31, 9.17], [-7.46, 4.31, 11.87], [0.0, 0.0, 13.17], [-7.46, -4.31, 14.48], [-7.47, 4.34, 17.13], [-9.31, 3.24, 18.4], [-7.62, -4.29, 19.8], [-7.46, -2.15, 6.58], [-1.86, 3.23, 7.89], [-1.86, 5.38, 9.17], [-7.46, -2.15, 11.87], [-1.87, 3.23, 13.17], [-1.87, 5.38, 14.48], [-7.42, -2.17, 17.13], [-1.89, 3.26, 18.35], [-1.91, 5.43, 19.71], [-1.86, 7.54, 6.58], [-3.72, 6.46, 7.89], [-1.86, -1.08, 9.17], [-1.87, 7.54, 11.87], [-3.73, 6.46, 13.17], [-1.87, -1.08, 14.48], [-1.86, 7.54, 17.09], [-3.75, 6.47, 18.39], [-1.8, -1.07, 19.73], [-2.31, 2.36, 31.81], [-7.47, -4.9, 31.82], [-7.93, -2.5, 31.82], [-5.6, -3.3, 31.8], [-4.2, -3.03, 29.85], [-6.53, -2.22, 29.85], [-6.07, -4.65, 29.85], [-0.93, 2.63, 29.89], [-6.99, -3.57, 27.89], [-6.53, 5.31, 27.89], [-1.39, 1.28, 27.89], [-8.39, 3.7, 27.88], [-2.33, 2.37, 25.89], [-7.47, -4.91, 25.9], [-7.91, -2.49, 25.92], [-5.59, -3.3, 25.95], [-4.21, -3.03, 23.94], [-6.52, -2.24, 23.94], [-6.05, -4.63, 23.94], [-0.93, 2.62, 23.89], [-6.99, -3.54, 21.9], [-6.54, 5.3, 21.91], [-1.34, 1.29, 21.89], [-8.37, 3.7, 22.14], [-6.97, 3.98, 31.81], [-4.67, 3.18, 31.82], [-5.13, 5.57, 31.82], [-2.8, 4.78, 31.8], [-1.4, 5.04, 29.85], [-3.73, 5.86, 29.85], [-3.27, 3.43, 29.85], [-5.59, 4.24, 29.89], [-4.2, 4.51, 27.89], [-1.86, 3.7, 27.89], [-6.06, 2.89, 27.89], [-3.73, 2.09, 27.88], [-7.0, 3.98, 25.92], [-4.68, 3.15, 25.89], [-5.12, 5.58, 25.9], [-2.8, 4.77, 25.94], [-1.42, 5.03, 23.98], [-3.7, 5.87, 23.93], [-3.3, 3.45, 23.91], [-5.59, 4.24, 23.88], [-4.23, 4.55, 21.9], [-1.87, 3.68, 21.96], [-6.05, 2.89, 21.94], [-3.73, 2.09, 22.01], [-3.24, 7.21, 31.81], [-8.4, -0.05, 31.82], [-8.86, 2.34, 31.82], [-6.53, 1.55, 31.8], [-5.13, 1.81, 29.85], [-7.46, 2.63, 29.85], [-7.0, 0.2, 29.85], [-1.86, 7.48, 29.89], [-7.93, 1.28, 27.89], [-5.59, 0.47, 27.89], [-2.33, 6.12, 27.89], [-7.46, -1.14, 27.88], [-3.26, 7.2, 25.91], [-8.39, -0.06, 25.91], [-8.86, 2.35, 25.91], [-6.51, 1.54, 25.94], [-5.13, 1.78, 23.9], [-7.43, 2.62, 23.98], [-7.01, 0.22, 23.93], [-1.86, 7.47, 23.87], [-7.93, 1.36, 21.92], [-5.62, 0.42, 21.89], [-2.26, 6.08, 21.91], [-7.47, -1.16, 22.14], [-6.04, -0.87, 31.81], [-3.74, -1.67, 31.82], [-4.2, 0.73, 31.82], [-1.87, -0.07, 31.8], [-0.46, 0.2, 29.85], [-2.8, 1.01, 29.85], [-2.34, -1.42, 29.85], [-4.66, -0.6, 29.89], [-3.26, -0.34, 27.89], [-2.8, 8.54, 27.89], [-5.12, -1.95, 27.89], [-4.66, 6.93, 27.88], [-6.05, -0.87, 25.9], [-3.74, -1.69, 25.92], [-4.18, 0.73, 25.89], [-1.86, -0.05, 25.94], [-0.47, 0.18, 23.93], [-2.76, 1.03, 23.9], [-2.34, -1.38, 23.98], [-4.66, -0.6, 23.88], [-3.27, -0.32, 21.94], [-2.86, 8.51, 21.92], [-5.1, -1.96, 21.9], [-4.66, 6.95, 22.14]], "relaxed_positions_A": [[-3.72, -2.15, 6.58], [-5.59, -3.23, 7.89], [-5.59, -1.08, 9.17], [-3.73, -2.15, 11.87], [-5.6, -3.23, 13.17], [-5.6, -1.08, 14.48], [-3.78, -2.22, 17.14], [-5.59, -3.26, 18.55], [-5.47, -0.93, 19.81], [-5.59, 1.08, 6.58], [-7.46, -0.0, 7.89], [-7.46, 2.15, 9.17], [-5.6, 1.08, 11.87], [-7.46, 0.0, 13.17], [-7.46, 2.15, 14.48], [-5.63, 1.01, 17.01], [-7.46, -0.04, 18.38], [-7.47, 2.06, 19.72], [-1.86, 1.08, 6.58], [-3.72, -0.0, 7.89], [-3.73, 2.15, 9.17], [-1.87, 1.08, 11.87], [-3.73, 0.0, 13.17], [-3.73, 2.15, 14.48], [-1.81, 1.04, 17.01], [-3.68, -0.03, 18.29], [-3.73, 2.13, 19.47], [-3.72, 4.31, 6.58], [-5.59, 3.23, 7.89], [-5.59, 5.38, 9.17], [-3.73, 4.31, 11.87], [-5.6, 3.23, 13.17], [-5.6, 5.38, 14.48], [-3.75, 4.34, 17.0], [-5.62, 3.17, 18.28], [-5.51, 5.16, 19.81], [-7.46, 4.31, 6.58], [-9.32, 3.23, 7.89], [-7.46, -4.31, 9.17], [-7.46, 4.31, 11.87], [0.0, 0.0, 13.17], [-7.46, -4.31, 14.48], [-7.48, 4.35, 17.14], [-9.31, 3.22, 18.38], [-7.68, -4.31, 19.81], [-7.46, -2.15, 6.58], [-1.86, 3.23, 7.89], [-1.86, 5.38, 9.17], [-7.46, -2.15, 11.87], [-1.87, 3.23, 13.17], [-1.87, 5.38, 14.48], [-7.39, -2.2, 17.15], [-1.89, 3.25, 18.29], [-1.93, 5.41, 19.71], [-1.86, 7.54, 6.58], [-3.72, 6.46, 7.89], [-1.86, -1.08, 9.17], [-1.87, 7.54, 11.87], [-3.73, 6.46, 13.17], [-1.87, -1.08, 14.48], [-1.87, 7.52, 17.08], [-3.74, 6.45, 18.37], [-1.8, -1.07, 19.72], [-2.31, 2.37, 31.83], [-7.47, -4.89, 31.84], [-7.93, -2.49, 31.84], [-5.6, -3.29, 31.83], [-4.2, -3.03, 29.87], [-6.53, -2.21, 29.87], [-6.07, -4.64, 29.87], [-0.93, 2.64, 29.91], [-7.0, -3.56, 27.91], [-6.53, 5.32, 27.91], [-1.4, 1.29, 27.91], [-8.39, 3.71, 27.9], [-2.33, 2.38, 25.9], [-7.47, -4.9, 25.9], [-7.91, -2.49, 25.92], [-5.59, -3.29, 25.97], [-4.22, -3.02, 23.94], [-6.51, -2.22, 23.94], [-6.06, -4.61, 23.94], [-0.94, 2.64, 23.9], [-6.99, -3.52, 21.9], [-6.55, 5.32, 21.9], [-1.33, 1.29, 21.88], [-8.37, 3.69, 22.16], [-6.97, 3.99, 31.83], [-4.68, 3.19, 31.84], [-5.13, 5.58, 31.84], [-2.8, 4.79, 31.83], [-1.4, 5.05, 29.87], [-3.73, 5.86, 29.87], [-3.27, 3.44, 29.87], [-5.59, 4.25, 29.91], [-4.2, 4.52, 27.91], [-1.87, 3.7, 27.91], [-6.06, 2.9, 27.91], [-3.73, 2.1, 27.9], [-7.0, 4.0, 25.92], [-4.68, 3.16, 25.9], [-5.13, 5.59, 25.9], [-2.8, 4.78, 25.96], [-1.43, 5.05, 24.0], [-3.71, 5.87, 23.94], [-3.31, 3.47, 23.91], [-5.6, 4.24, 23.9], [-4.23, 4.58, 21.88], [-1.86, 3.7, 21.98], [-6.06, 2.92, 21.97], [-3.73, 2.1, 22.01], [-3.24, 7.22, 31.83], [-8.41, -0.04, 31.84], [-8.86, 2.35, 31.84], [-6.53, 1.56, 31.83], [-5.13, 1.82, 29.87], [-7.46, 2.63, 29.87], [-7.0, 0.21, 29.87], [-1.86, 7.48, 29.91], [-7.93, 1.29, 27.91], [-5.6, 0.47, 27.91], [-2.33, 6.13, 27.91], [-7.46, -1.14, 27.9], [-3.26, 7.2, 25.93], [-8.38, -0.04, 25.92], [-8.88, 2.37, 25.92], [-6.52, 1.55, 25.96], [-5.13, 1.78, 23.91], [-7.44, 2.62, 24.0], [-7.0, 0.23, 23.94], [-1.86, 7.48, 23.89], [-7.93, 1.35, 21.92], [-5.62, 0.44, 21.88], [-2.27, 6.11, 21.92], [-7.49, -1.14, 22.16], [-6.04, -0.86, 31.83], [-3.74, -1.66, 31.84], [-4.2, 0.74, 31.84], [-1.87, -0.06, 31.83], [-0.47, 0.2, 29.87], [-2.8, 1.02, 29.87], [-2.34, -1.41, 29.87], [-4.66, -0.59, 29.91], [-3.27, -0.33, 27.91], [-2.8, 8.55, 27.91], [-5.13, -1.95, 27.91], [-4.66, 6.94, 27.9], [-6.05, -0.86, 25.9], [-3.74, -1.68, 25.92], [-4.18, 0.74, 25.89], [-1.87, -0.05, 25.96], [-0.48, 0.21, 23.94], [-2.76, 1.05, 23.91], [-2.32, -1.37, 24.01], [-4.65, -0.59, 23.9], [-3.26, -0.33, 21.96], [-2.84, 8.52, 21.92], [-5.1, -1.95, 21.9], [-4.65, 6.98, 22.16]], "largest_force_eV_per_A": 0.018}, "notes_on_the_results": {"warnings": ["PtSe₂ has few states at its Fermi level, which its faces, strain or doping can therefore move, and it's calculated without spin–orbit coupling. On this k-mesh its slab shows a gap of 0.35 eV, within which that level is unsure, and the standard errors allow half of it.", "The calculated cell of PtSe₂ differs in shape from its measured one by over 5%, so the fit and the strains may not be the real crystal's."]}, "run_times": ["structure search with the learned potential PET-MAD and D3 (159 atoms): 213 s on 16 vCPUs (AMD EPYC).", "r²SCAN+rVV10 relaxation of a slab in our DFT code, 3 runs (63 to 159 atoms): 82 to 706 s each on 16 vCPUs (Intel Xeon).", "r²SCAN+rVV10 single point of a slab in our DFT code (159 atoms): 651 s on 60 vCPUs (Intel Xeon).", "r²SCAN+rVV10 single point of a slab in our DFT code, 2 runs (63 to 96 atoms): 292 to 394 s each on 16 vCPUs (Intel Xeon)."]}